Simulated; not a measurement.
{"formula": "C", "space_group": "Fd-3m", "property": "the electronic and static permittivities, Born charges and optical vibrations at Γ", "method": {"name": "the dielectric response, starting from the crystal as relaxed in r²SCAN0", "program": "our DFT code", "run_in": "r²SCAN0", "as_run": ["Our DFT code calculated the response to a field and the vibrations at Γ by perturbation theory in r²SCAN0, for the relaxed crystal."], "by_quantity": ["birefringence: r²SCAN0, of the electrons alone, at long wavelengths; in size", "refractive index: r²SCAN0, of the electrons alone, at long wavelengths"], "in_general": "Perturbation theory gives the electronic permittivity and, except in most magnets, the Born charges. Where it can't take the ground state's functional, another stands in. Harmonic vibrations give the ions' part. Against measurements, r²SCAN's electronic permittivity was typically 5% off (HSE06's 2%), at worst 31% high or 66% low, and the top frequency 3%. Across 120 crystals, r²SCAN's static permittivity was typically 4% off below 20, and 21% above. Our DFT code gives the electrons' response and force constants. A repeat uses VASP. Our own scripts take slopes where runs give only forces or Berry phases, impose symmetry and sum rules, find the modes, and apply Gonze and Lee's formulas."}, "notes": ["Our DFT code calculated the response to a field and the vibrations at Γ by perturbation theory in r²SCAN0, for the relaxed crystal.", "The Born charges are zero by symmetry."], "values": {"electronic_permittivity": 5.53, "static_permittivity": 5.5, "refractive_index": 2.352, "birefringence": 0, "lowest_optical_vibration_at_Γ_in_cm⁻¹": 1390, "highest_vibration_at_Γ_without_the_longitudinal_shift_in_cm⁻¹": 1390, "highest_vibration_at_Γ_with_the_longitudinal_shift_in_cm⁻¹": 1390}, "structure": {"origin_choice": 2, "cell": {"a": 3.54}, "sites": [["C", "8a", 0.125, 0.125, 0.125]], "relaxed_in": "r²SCAN0", "starting_structure": "a measured one from the Crystallography Open Database"}, "notes_on_the_results": {"notes": ["Electronic permittivity ε∞, with the ions held: 5.53. Well below the gap and above the vibrations, the mean gives a refractive index of 2.352.", "No vibration is polar, so the static permittivity is the same.", "Optical vibrations at Γ in cm⁻¹: 1390 (×3)."]}, "run_times": {"this_calculation": ["Our DFT code, r²SCAN0 DFPT Γ-point phonons with their ground state (2 atoms, 9×9×9 k-mesh): 18 s on 16 vCPUs (Intel Xeon).", "Our DFT code, r²SCAN0 single point (2 atoms, 6×6×6 k-mesh): 2 s on 16 vCPUs (Intel Xeon).", "Our DFT code, r²SCAN0 DFPT permittivity and Born charges with their ground state, 2 runs (2 atoms): 4 s (9×9×9 k-mesh) and 9 s (6×6×6 k-mesh) on 16 vCPUs (Intel Xeon).", "Together these used 8.8 vCPU-minutes."]}}